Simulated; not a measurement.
{"material": "Pbam Bi₂Al₄O₉(010) on Pnma GeSe(001)", "family": "junctions of semiconductors and insulators", "design": {"substrate": "GeSe", "film": "Bi2Al4O9", "fit": 1}, "method": "One abrupt interface between two stoichiometric slabs in vacuum, at 0 K, with the film strained to the substrate. Indices are on the axes of each space group's standard setting. Each crystal was relaxed beforehand in r²SCAN+rVV10 in VASP. The learned potential PET-MAD ranked its faces and endings, and with D3 chose the arrangement, and but for magnetic metals and some other magnets set the film's thinning and inner displacements and each slab's far face, which DFT holds as they are. r²SCAN+rVV10 in our DFT code (PAW, 480 eV, dipole correction) relaxed up to 6 Å on each side of the interface, and the same atoms of each slab alone, for up to three pairs of endings. The values are those of the pair with the highest work of separation less the cost of its two cuts, which is the potential's less what the bare slabs gain in DFT. Band edges are those of the unstrained bulk crystals in HSE06, plus any spin–orbit shift from r²SCAN in VASP, lined up by the atoms' potentials in each slab's middle, and followed to the interface along any field there.", "check_against_measurements": {"summary": "The valence offsets were compared with published measurements on 103 pairs, whatever face was measured, and the conduction offsets on 40, many of them derived from measured gaps. They were 0.91 and 0.93 eV off (root mean square). Half of the valence offsets were within 0.38 eV, but 19 missed by over 1 eV, and the worst by 3.9 eV. Sorted afterwards, those with a face that is said to be made neutral by a partly filled plane, or with a warning of a field, did no better than predicting no change, and those with a gap of over 6 eV were about 1.2 eV off. The work and the dipole are unchecked. About a fifth of the library was added after this comparison: most of its magnets, ordered alloys and semimetals, every crystal of over 24 atoms, and those with Pr, Nd or a noble gas.", "properties": {"valence offset": {"bar": "missed, with a mean error in a change of 0.92 eV, against a bar of 0.35 and 1.76 for predicting no change", "least_change_taken_as_resolved": "0.95 eV"}, "conduction offset": {"bar": "missed, with a mean error in a change of 0.70 eV, against a bar of 0.35 and 1.42 for predicting no change", "least_change_taken_as_resolved": "0.95 eV"}}}, "warnings": ["Only those faces of Bi₂Al₄O₉ that have small cells were tried, so it may have one of lower energy.", "Nothing tests how far the two crystals would react in time, or whether this interface could be grown. Other faces, endings or oxygen contents can give very different values."], "caution": "Some of these results are doubtful; see the notes after them.", "substrate": {"formula": "GeSe", "space_group": "Pnma", "lattice_lengths_A": [10.904, 3.785, 4.571], "face": "(001)", "cells_in_the_ending": 1, "outer_planes_before_relaxing": "Ge, Se₂ at 1.8 Å, Ge at 2.3 Å", "on_the_relaxed_bare_face": "each element's outermost atom lies at a depth of 0.0 Å for Ge and 1.3 Å for Se", "hse06_gap_eV": 1.33, "r2scan_rvv10_gap_without_spin_orbit_coupling_eV": 1.04, "spin_orbit_coupling_included": true, "bare_ionisation_energy_eV": 4.86, "bare_electron_affinity_eV": 3.53}, "film": {"formula": "Bi2Al4O9", "space_group": "Pbam", "lattice_lengths_A": [7.695, 8.102, 5.677], "face": "(010)", "cells_in_the_ending": 1, "outer_planes_before_relaxing": "Bi, O₂ at 0.3 Å, Al at 1.4 Å, O₂ at 2.1 Å", "on_the_relaxed_bare_face": "each element's outermost atom lies at a depth of 0.0 Å for Bi, 0.2 Å for O and 1.6 Å for Al", "note": "The lattice lengths are the unstrained crystal's, and the bare levels the strained film's.", "hse06_gap_eV": 3.86, "r2scan_rvv10_gap_without_spin_orbit_coupling_eV": 3.17, "spin_orbit_coupling_included": true, "bare_ionisation_energy_eV": 6.37, "bare_electron_affinity_eV": 2.51}, "fit": "2 cells of Bi₂Al₄O₉(010) on 2 of GeSe(001), with [100] along [010], in 82.6 Å² and 230 atoms; the film is strained by −1.6% and −4.0% in the plane and +2.1% along its normal", "values": {"valence_offset_eV": -2.76, "conduction_offset_eV": -0.23, "work_of_separation_J_per_m2": 0.27, "shortest_distance_across_A": 2.05, "interface_dipole_eV": -1.25, "alignment": "staggered (type II), with the lower conduction edge in Bi₂Al₄O₉ and the higher valence edge in GeSe"}, "standard_errors": {}, "definitions": {"valence_offset_eV": "The film's valence edge less the substrate's.", "conduction_offset_eV": "The film's conduction edge less the substrate's.", "work_of_separation_J_per_m2": "The energy to part the interface into two relaxed slabs, with the film still strained.", "shortest_distance_across_A": "The shortest distance between an atom of the substrate and one of the film.", "interface_dipole_eV": "How far joining raises the film's levels against the substrate's, from where a common vacuum level puts them."}, "search": ["the learned potential PET-MAD, with D3's dispersion, relaxed 32 placings, and has a work of separation of 0.29 J/m² for this one", "GeSe ends, before relaxing and in one cell of its face, in Ge, Se₂ at 1.8 Å, Ge at 2.3 Å", "Bi₂Al₄O₉ ends, before relaxing and in one cell of its face, in Bi, O₂ at 0.3 Å, Al at 1.4 Å, O₂ at 2.1 Å"], "other_endings": [], "bonding": "shortest distance across 2.05 Å (O–Ge, the film's atom first); contacts within 1.17 times their covalent radii and 0.7 Å of both atoms' shortest: O–Ge 1.2 per nm² at 2.05 Å", "structure": {"cell_A": [[7.571, 0.0, 0.0], [0.0, 10.904, 0.0], [0.0, 0.0, 60.48]], "symbols": "Ge Se Se Ge Ge Se Se Ge Ge Se Se Ge Ge Se Se Ge Ge Se Se Ge Ge Se Se Ge Ge Se Se Ge Ge Se Se Ge Ge Se Se Ge Ge Se Se Ge Ge Se Se Ge Ge Se Se Ge Ge Se Se Ge Ge Se Se Ge Ge Se Se Ge Ge Se Se Ge Ge Se Se Ge Ge Se Se Ge Ge Se Se Ge Ge Se Se Ge Bi O O Al O O Al Al O O O Al Bi O O O O Bi Al O O Al Al O O O Al Bi O O O O Bi Al O O Al Al O O O Al Bi O O O O Bi Al O O Al Al O O O Al Bi O O O O Bi Al O O Al Al O O O Al O O Bi Bi O O Al O O Al Al O O O Al Bi O O O O Bi Al O O Al Al O O O Al Bi O O O O Bi Al O O Al Al O O O Al Bi O O O O Bi Al O O Al Al O O O Al Bi O O O O Bi Al O O Al Al O O O Al O O Bi", "substrate_atoms": 80, "positions_from_the_learned_potential_A": [[2.84, 0.51, 6.95], [0.95, 1.53, 8.31], [2.84, 9.2, 8.23], [0.94, 4.1, 8.78], [0.94, 9.58, 9.91], [2.84, 3.81, 10.44], [0.95, 7.09, 10.53], [2.84, 1.29, 11.1], [2.84, 6.82, 12.22], [0.95, 1.61, 12.78], [2.84, 9.29, 12.89], [0.95, 4.11, 13.37], [0.95, 9.56, 14.59], [2.84, 3.84, 15.07], [0.95, 7.06, 15.17], [2.84, 1.34, 15.65], [2.84, 6.8, 16.87], [0.95, 1.61, 17.35], [2.84, 9.29, 17.46], [0.95, 4.11, 17.94], [0.95, 9.56, 19.16], [2.84, 3.84, 19.64], [0.95, 7.06, 19.74], [2.84, 1.34, 20.22], [2.84, 6.8, 21.45], [0.95, 1.61, 21.93], [2.84, 9.29, 22.03], [0.95, 4.11, 22.51], [0.95, 9.56, 23.73], [2.84, 3.84, 24.21], [0.93, 7.06, 24.32], [2.87, 1.36, 24.9], [2.84, 6.74, 25.97], [0.97, 1.62, 26.57], [2.79, 9.27, 26.6], [1.12, 4.1, 27.23], [0.84, 9.51, 28.27], [2.94, 3.67, 28.92], [0.92, 7.05, 28.54], [2.96, 6.02, 30.66], [6.62, 0.51, 6.95], [4.73, 1.53, 8.31], [6.62, 9.2, 8.23], [4.73, 4.1, 8.78], [4.73, 9.58, 9.91], [6.62, 3.81, 10.44], [4.73, 7.09, 10.53], [6.62, 1.29, 11.1], [6.63, 6.82, 12.22], [4.73, 1.61, 12.78], [6.62, 9.29, 12.89], [4.73, 4.11, 13.37], [4.73, 9.56, 14.59], [6.62, 3.84, 15.07], [4.73, 7.06, 15.17], [6.62, 1.34, 15.65], [6.62, 6.8, 16.87], [4.73, 1.61, 17.35], [6.62, 9.29, 17.46], [4.73, 4.11, 17.94], [4.73, 9.56, 19.16], [6.62, 3.84, 19.64], [4.73, 7.06, 19.74], [6.62, 1.34, 20.22], [6.62, 6.8, 21.45], [4.73, 1.61, 21.93], [6.62, 9.29, 22.03], [4.73, 4.11, 22.51], [4.73, 9.56, 23.73], [6.62, 3.84, 24.21], [4.71, 7.07, 24.25], [6.65, 1.37, 24.87], [6.62, 6.78, 26.03], [4.78, 1.64, 26.58], [6.52, 9.3, 26.55], [4.74, 4.14, 27.23], [4.67, 9.5, 28.23], [6.73, 3.82, 28.85], [4.67, 6.95, 28.89], [6.79, 6.11, 30.01], [1.2, 8.63, 53.53], [2.09, 10.42, 53.33], [2.45, 2.17, 52.28], [1.88, 0.56, 51.96], [0.11, 0.62, 51.68], [7.51, 8.81, 51.8], [6.77, 1.95, 50.81], [6.77, 10.17, 50.81], [2.65, 0.08, 50.47], [5.66, 8.78, 50.3], [5.57, 0.6, 50.47], [4.07, 0.49, 49.56], [1.99, 8.83, 49.55], [0.17, 10.11, 49.24], [0.15, 1.93, 49.24], [3.99, 1.9, 48.5], [4.04, 10.06, 48.42], [5.67, 8.69, 48.16], [0.39, 0.58, 48.13], [2.0, 0.55, 47.48], [1.94, 8.73, 47.35], [3.06, 10.14, 46.78], [3.06, 1.88, 46.78], [6.84, 0.54, 46.78], [4.18, 8.73, 46.22], [4.11, 0.55, 46.07], [5.73, 0.55, 45.45], [0.48, 8.73, 45.39], [2.11, 10.1, 45.09], [2.11, 1.93, 45.08], [5.89, 1.93, 44.34], [5.9, 10.1, 44.34], [4.27, 8.73, 44.03], [1.94, 0.56, 43.98], [0.33, 0.55, 43.35], [0.39, 8.73, 43.21], [6.84, 1.88, 42.65], [6.85, 10.14, 42.65], [3.06, 0.56, 42.65], [5.73, 8.73, 42.08], [5.79, 0.55, 41.94], [4.17, 0.55, 41.31], [1.85, 8.73, 41.26], [0.23, 10.09, 40.95], [0.22, 1.92, 40.95], [4.01, 1.92, 40.2], [4.01, 10.09, 40.21], [5.63, 8.74, 39.9], [0.39, 0.55, 39.85], [2.01, 0.56, 39.22], [1.94, 8.73, 39.08], [3.06, 10.14, 38.51], [3.06, 1.88, 38.51], [6.84, 0.54, 38.51], [4.17, 8.75, 37.91], [4.11, 0.55, 37.81], [5.72, 0.58, 37.19], [0.45, 8.68, 37.17], [2.05, 10.06, 36.89], [2.13, 1.91, 36.78], [5.9, 1.92, 36.03], [5.93, 10.11, 36.08], [4.14, 8.81, 35.76], [2.01, 0.48, 35.74], [0.5, 0.58, 34.85], [0.44, 8.77, 34.97], [6.89, 1.93, 34.47], [6.88, 10.15, 34.52], [3.44, 0.06, 34.85], [5.98, 8.77, 33.65], [5.98, 0.58, 33.58], [4.19, 0.5, 33.35], [3.64, 2.12, 33.01], [3.93, 10.34, 32.01], [5.23, 8.86, 31.61], [1.2, 3.18, 53.53], [2.09, 4.96, 53.33], [2.45, 7.63, 52.28], [1.88, 6.01, 51.96], [0.11, 6.07, 51.68], [7.51, 3.36, 51.8], [6.77, 7.4, 50.81], [6.77, 4.72, 50.81], [2.65, 5.53, 50.47], [5.66, 3.33, 50.3], [5.57, 6.05, 50.47], [4.07, 5.94, 49.56], [1.99, 3.38, 49.55], [0.17, 4.66, 49.24], [0.15, 7.38, 49.24], [3.99, 7.35, 48.5], [4.04, 4.6, 48.42], [5.67, 3.23, 48.16], [0.39, 6.03, 48.13], [2.0, 6.0, 47.48], [1.94, 3.28, 47.35], [3.06, 4.68, 46.78], [3.06, 7.33, 46.78], [6.84, 6.0, 46.78], [4.18, 3.28, 46.22], [4.11, 6.0, 46.07], [5.73, 6.01, 45.45], [0.48, 3.28, 45.39], [2.11, 4.64, 45.09], [2.11, 7.38, 45.08], [5.89, 7.38, 44.34], [5.9, 4.64, 44.34], [4.27, 3.28, 44.03], [1.94, 6.01, 43.98], [0.33, 6.01, 43.35], [0.39, 3.28, 43.21], [6.84, 7.33, 42.65], [6.85, 4.68, 42.65], [3.06, 6.01, 42.65], [5.73, 3.28, 42.08], [5.79, 6.01, 41.94], [4.17, 6.01, 41.31], [1.85, 3.28, 41.26], [0.23, 4.63, 40.95], [0.22, 7.37, 40.95], [4.01, 7.37, 40.2], [4.01, 4.63, 40.21], [5.63, 3.29, 39.9], [0.39, 6.0, 39.85], [2.01, 6.01, 39.22], [1.94, 3.28, 39.08], [3.06, 4.68, 38.51], [3.06, 7.33, 38.51], [6.84, 6.0, 38.51], [4.17, 3.28, 37.9], [4.11, 6.0, 37.8], [5.73, 6.02, 37.18], [0.48, 3.26, 37.13], [2.12, 4.62, 36.82], [2.12, 7.36, 36.8], [5.95, 7.37, 36.08], [5.92, 4.67, 36.03], [4.14, 3.35, 35.75], [2.06, 5.98, 35.69], [0.53, 6.03, 34.85], [0.43, 3.3, 34.97], [6.89, 7.38, 34.52], [6.92, 4.7, 34.47], [3.43, 5.8, 34.66], [6.13, 3.33, 33.49], [6.04, 6.06, 33.58], [4.33, 6.04, 33.21], [3.85, 7.38, 32.17], [4.04, 4.86, 31.9], [4.95, 2.98, 31.72]], "relaxed_positions_A": [[2.84, 0.51, 6.95], [0.95, 1.53, 8.31], [2.84, 9.2, 8.23], [0.94, 4.1, 8.78], [0.94, 9.58, 9.91], [2.84, 3.81, 10.44], [0.95, 7.09, 10.53], [2.84, 1.29, 11.1], [2.84, 6.82, 12.22], [0.95, 1.61, 12.78], [2.84, 9.29, 12.89], [0.95, 4.11, 13.37], [0.95, 9.56, 14.59], [2.84, 3.84, 15.07], [0.95, 7.06, 15.17], [2.84, 1.34, 15.65], [2.84, 6.8, 16.87], [0.95, 1.61, 17.35], [2.84, 9.29, 17.46], [0.95, 4.11, 17.94], [0.95, 9.56, 19.16], [2.84, 3.84, 19.64], [0.95, 7.06, 19.74], [2.84, 1.34, 20.22], [2.84, 6.8, 21.45], [0.95, 1.61, 21.93], [2.84, 9.29, 22.03], [0.95, 4.11, 22.51], [0.95, 9.56, 23.73], [2.84, 3.84, 24.21], [0.91, 7.06, 24.34], [2.85, 1.36, 24.89], [2.82, 6.76, 25.99], [0.96, 1.64, 26.6], [2.76, 9.31, 26.6], [1.11, 4.12, 27.21], [0.83, 9.47, 28.31], [2.92, 3.63, 28.99], [0.92, 6.98, 28.49], [2.85, 5.81, 30.48], [6.62, 0.51, 6.95], [4.73, 1.53, 8.31], [6.62, 9.2, 8.23], [4.73, 4.1, 8.78], [4.73, 9.58, 9.91], [6.62, 3.81, 10.44], [4.73, 7.09, 10.53], [6.62, 1.29, 11.1], [6.63, 6.82, 12.22], [4.73, 1.61, 12.78], [6.62, 9.29, 12.89], [4.73, 4.11, 13.37], [4.73, 9.56, 14.59], [6.62, 3.84, 15.07], [4.73, 7.06, 15.17], [6.62, 1.34, 15.65], [6.62, 6.8, 16.87], [4.73, 1.61, 17.35], [6.62, 9.29, 17.46], [4.73, 4.11, 17.94], [4.73, 9.56, 19.16], [6.62, 3.84, 19.64], [4.73, 7.06, 19.74], [6.62, 1.34, 20.22], [6.62, 6.8, 21.45], [4.73, 1.61, 21.93], [6.62, 9.29, 22.03], [4.73, 4.11, 22.51], [4.73, 9.56, 23.73], [6.62, 3.84, 24.21], [4.7, 7.08, 24.29], [6.65, 1.37, 24.88], [6.59, 6.76, 26.03], [4.76, 1.65, 26.6], [6.52, 9.29, 26.56], [4.74, 4.13, 27.24], [4.64, 9.55, 28.23], [6.73, 3.8, 28.85], [4.62, 6.93, 28.9], [6.77, 6.09, 30.01], [1.23, 8.64, 53.48], [2.13, 10.42, 53.28], [2.49, 2.18, 52.23], [1.91, 0.56, 51.91], [0.14, 0.63, 51.63], [7.54, 8.82, 51.75], [6.8, 1.96, 50.76], [6.8, 10.18, 50.76], [2.68, 0.08, 50.42], [5.7, 8.79, 50.25], [5.6, 0.6, 50.42], [4.11, 0.49, 49.51], [2.03, 8.83, 49.5], [0.21, 10.12, 49.19], [0.18, 1.94, 49.19], [4.02, 1.91, 48.45], [4.07, 10.06, 48.37], [5.7, 8.69, 48.1], [0.43, 0.58, 48.08], [2.03, 0.55, 47.43], [1.98, 8.74, 47.3], [3.09, 10.14, 46.73], [3.09, 1.88, 46.73], [6.88, 0.55, 46.73], [4.21, 8.74, 46.17], [4.15, 0.56, 46.02], [5.76, 0.56, 45.4], [0.52, 8.73, 45.34], [2.14, 10.1, 45.04], [2.14, 1.93, 45.03], [5.92, 1.93, 44.29], [5.93, 10.1, 44.29], [4.3, 8.74, 43.98], [1.98, 0.56, 43.93], [0.36, 0.56, 43.3], [0.43, 8.74, 43.16], [6.88, 1.88, 42.6], [6.88, 10.14, 42.6], [3.09, 0.56, 42.6], [5.76, 8.74, 42.03], [5.83, 0.56, 41.89], [4.21, 0.56, 41.26], [1.88, 8.74, 41.21], [0.26, 10.09, 40.9], [0.26, 1.92, 40.9], [4.04, 1.92, 40.15], [4.05, 10.09, 40.16], [5.67, 8.74, 39.85], [0.42, 0.56, 39.8], [2.04, 0.56, 39.17], [1.98, 8.74, 39.03], [3.09, 10.14, 38.46], [3.09, 1.88, 38.46], [6.88, 0.55, 38.46], [4.21, 8.75, 37.86], [4.15, 0.56, 37.77], [5.76, 0.59, 37.13], [0.5, 8.68, 37.08], [2.09, 10.07, 36.84], [2.17, 1.91, 36.73], [5.96, 1.94, 35.98], [5.99, 10.12, 36.04], [4.21, 8.82, 35.68], [2.07, 0.49, 35.69], [0.56, 0.6, 34.79], [0.5, 8.78, 34.91], [6.93, 1.95, 34.41], [6.93, 10.16, 34.46], [3.5, 0.05, 34.81], [6.02, 8.81, 33.62], [6.03, 0.61, 33.55], [4.23, 0.53, 33.3], [3.68, 2.17, 33.03], [3.99, 10.42, 31.93], [5.17, 8.81, 31.59], [1.23, 3.18, 53.48], [2.13, 4.97, 53.28], [2.49, 7.63, 52.23], [1.91, 6.02, 51.91], [0.14, 6.08, 51.63], [7.54, 3.36, 51.75], [6.8, 7.41, 50.76], [6.8, 4.73, 50.76], [2.68, 5.54, 50.42], [5.7, 3.33, 50.25], [5.6, 6.06, 50.42], [4.11, 5.95, 49.51], [2.03, 3.38, 49.5], [0.21, 4.66, 49.19], [0.18, 7.39, 49.19], [4.02, 7.36, 48.45], [4.07, 4.61, 48.37], [5.7, 3.24, 48.1], [0.43, 6.03, 48.08], [2.03, 6.01, 47.43], [1.98, 3.28, 47.3], [3.09, 4.69, 46.73], [3.09, 7.33, 46.73], [6.88, 6.0, 46.73], [4.21, 3.29, 46.17], [4.15, 6.01, 46.02], [5.76, 6.01, 45.4], [0.52, 3.28, 45.34], [2.14, 4.65, 45.04], [2.14, 7.38, 45.03], [5.92, 7.38, 44.29], [5.93, 4.65, 44.29], [4.3, 3.28, 43.98], [1.98, 6.01, 43.93], [0.36, 6.01, 43.3], [0.43, 3.29, 43.16], [6.88, 7.33, 42.6], [6.88, 4.69, 42.6], [3.09, 6.01, 42.6], [5.76, 3.28, 42.03], [5.83, 6.01, 41.89], [4.21, 6.01, 41.26], [1.88, 3.28, 41.21], [0.26, 4.64, 40.9], [0.26, 7.37, 40.9], [4.04, 7.37, 40.15], [4.05, 4.64, 40.16], [5.67, 3.29, 39.85], [0.42, 6.01, 39.8], [2.04, 6.01, 39.17], [1.98, 3.28, 39.03], [3.09, 4.69, 38.46], [3.09, 7.33, 38.46], [6.88, 6.0, 38.46], [4.21, 3.29, 37.86], [4.16, 6.01, 37.76], [5.77, 6.02, 37.12], [0.52, 3.26, 37.05], [2.14, 4.63, 36.78], [2.16, 7.36, 36.75], [6.01, 7.38, 36.03], [5.98, 4.67, 35.98], [4.19, 3.38, 35.67], [2.1, 5.97, 35.64], [0.57, 6.04, 34.78], [0.49, 3.32, 34.9], [6.94, 7.4, 34.45], [6.96, 4.71, 34.4], [3.49, 5.69, 34.65], [6.16, 3.35, 33.44], [6.07, 6.07, 33.54], [4.34, 6.05, 33.17], [3.8, 7.51, 32.4], [4.09, 4.89, 31.83], [4.96, 2.99, 31.67]], "largest_force_eV_per_A": 0.062}, "notes_on_the_results": {"warnings": ["The joined cell has rearranged, moving an atom of O in Bi₂Al₄O₉ by 1.2 Å, and another search could end elsewhere.", "The calculated cell of GeSe differs in shape from its measured one by over 5%, so the fit and the strains may not be the real crystal's."]}, "run_times": ["structure search with the learned potential PET-MAD and D3 (230 atoms): 882 s on 16 vCPUs (AMD EPYC).", "r²SCAN+rVV10 potentials and edges of a bulk crystal in our DFT code, 2 runs (8 to 30 atoms): 7 s each on 16 vCPUs (AMD EPYC).", "HSE06 band edges of a bulk crystal in our DFT code (8 atoms): 10 s on 16 vCPUs (AMD EPYC).", "HSE06 band edges of a bulk crystal in our DFT code (30 atoms): 16 s on 60 vCPUs (AMD EPYC).", "r²SCAN+rVV10 relaxation of a slab in our DFT code, 3 runs (80 to 230 atoms): 84 to 1,732 s each on 16 vCPUs (Intel Xeon).", "r²SCAN+rVV10 single point of a slab in our DFT code, 3 runs (80 to 230 atoms): 129 to 620 s each on 16 vCPUs (Intel Xeon)."]}